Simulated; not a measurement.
{"formula": "CsTlNpF6", "space_group": "P312", "property": "orbital make-up of the electronic states", "method": {"name": "r²SCAN+U (U = 1 eV on Np), with Löwdin's projections of the states", "program": "dft", "known_error": "We haven't tested it with a U on an f shell, and without a U another choice of orbitals often changes a share by 10 to 60% of itself, and typically moves a centre by 0.1 eV, or by 0.3 for an early metal's d and 0.7 for a metal's p."}, "notes": ["The DFT code projects the states on free atoms' orbitals, made orthogonal by Löwdin's method, and our own script averages over energy, so counts and shares are approximate.", "A shell's centre is the mean energy of the middle 80% of its filled states, over all its element's atoms, and its marks are the means around their 10% and 90% points. Its count includes its share of the bonds, so a formally empty shell has one too.", "What a shell has below the lowest energy that is counted, as in the 2s bands of N, O and F, is left out, so its count can be short.", "Energies are from the valence-band top, and states are counted down to −12 eV, or −17 for Cs 5p and Tl 6s. A shell may have gaps between its marks, so its centre is a mean and needn't be a level. Weight in a distant band can pull a mark far out, and the centre too.", "The U lowers the filled states of the shell that it acts on and raises the empty ones, so these figures depend on its size.", "In reality the 5f states of Np are much changed by spin–orbit coupling and by correlation, which are left out, so their figures are only a rough guide.", "The shares of the highest filled and the lowest empty state are means over any states that are degenerate with them. Those within 0.3 eV can differ, since a flatter band nearby can outweigh that state.", "The rest of the states lies in shells that aren't named, such as most elements' outer s, or in no orbital, as between the atoms. Most metals' empty p shells aren't projected on, so their neighbours' counts and shares take in part of that weight.", "The empty d shell of Cs isn't projected on, so the other atoms' shares take in part of that weight.", "The d shell of Np is wide enough to take in part of the neighbours' states, so its weight in the filled states can be too high.", "These states are calculated without spin–orbit coupling, which would split Cs 5p and Tl 6p.", "The remaining notes are on the crystal's structure and ground state.", "The ground state's moments on neptunium are the spins alone, without the orbital moments that spin–orbit coupling brings. The real moments on neptunium, and their order, may be quite different, or they may vanish.", "With spin–orbit coupling a gap in r²SCAN+U is usually too narrow, so it needn't be nearer the real one than the gap without.", "r²SCAN+U can choose the wrong magnetic order, or give one to a crystal that really has none."], "caution": "The crystal's structure or ground state is in some doubt; see the notes after the results.", "values": {"filled_shells": {"Cs 5p": {"electrons_per_atom": 6.0, "centre_eV": -6.71, "lower_mark_eV": -6.8, "upper_mark_eV": -5.8}, "Tl 6s": {"electrons_per_atom": 1.9, "centre_eV": -2.95, "lower_mark_eV": -5.2, "upper_mark_eV": -1.6}, "Tl 6p": {"electrons_per_atom": 0.3, "centre_eV": -3.98, "lower_mark_eV": -5.1, "upper_mark_eV": -3.1}, "Np 6d": {"electrons_per_atom": 1.2, "centre_eV": -4.39, "lower_mark_eV": -5.1, "upper_mark_eV": -3.8}, "Np 5f": {"electrons_per_atom": 3.6, "centre_eV": -0.81, "lower_mark_eV": -3.7, "upper_mark_eV": 0.0}, "F 2p": {"electrons_per_atom": 5.5, "centre_eV": -3.62, "lower_mark_eV": -4.7, "upper_mark_eV": -2.9}}, "shares_within_0.3_eV_of_the_valence_band_top_percent": {"Np 5f": 87, "F 2p": 12, "the rest": 1}, "shares_within_0.3_eV_of_the_conduction_band_bottom_percent": {"Np 5f": 93, "F 2p": 6, "the rest": 1}, "shares_of_the_highest_filled_state_percent": {"Np 5f": 82, "F 2p": 15, "Tl 6s": 1, "the rest": 1}, "shares_of_the_lowest_empty_state_percent": {"Np 5f": 99}, "other_spins_edge_below_the_valence_band_top_eV": 1.56, "other_spins_edge_above_the_conduction_band_bottom_eV": 0.24, "top_and_bottom_have_opposite_spins": false}, "structure": {"cell": {"a": 6.844, "c": 5.591}, "sites": [["Cs", "1a", 0, 0, 0], ["Tl", "1d", "1/3", "2/3", 0.5], ["Np", "1f", "2/3", "1/3", 0.5], ["F", "6l", 0.403, 0.0634, 0.7118]], "relaxed_in": "r²SCAN+U (U = 1 eV on Np)", "starting_structure": "a calculated one from the Alexandria database"}, "ground_state": {"method": "r²SCAN+U", "program": "dft", "energy_above_hull_meV_per_atom": 52, "magnetic_order": "ferromagnetic", "kind_of_order_is_decided_in_this_method": false}, "notes_on_the_results": {"notes": ["The highest energy at which Cs 5p holds most of the states is −6.62 eV, and the next band begins 1.30 eV above that.", "The remaining notes are on the crystal's structure and ground state.", "The magnetic order is undecided, since the lowest states are too close to rank with confidence.", "The electrons with a U may settle in several states, and this is the lowest that a search found in this cell."]}, "run_times": {"this_property": ["r²SCAN+U single point with density of states (9 atoms, 5×5×5 k-mesh, 10×10×10 k-mesh for the density of states, spin-polarised): 49 s on 16 vCPUs (Intel Xeon)."]}}